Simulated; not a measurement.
{"formula": "BaSc2Te4", "space_group": "Pnma", "property": "point defect", "of": {"defect": "interstitial Sc"}, "method": {"name": "HSE06 supercell at one k-point, with the atoms held where r²SCAN+rVV10 left them after a search in PBEsol, and corrected for its size", "program": "VASP 6.6.1, with our DFT code for the band gap and the permittivities, and pydefect 0.10.1 for the correction"}, "notes": ["Charges from +3 to +1 were calculated, in a supercell of 84 atoms whose images lie 12.9 Å apart. There, at one mean-value k-point, away from Γ, VASP relaxed eleven defect structures with PBEsol, and then, with r²SCAN+rVV10, the best at each charge that the defect held. A relaxation stops, often at its first step in the second functional, once it is predicted to gain under 4 meV more in the first or 8 meV in the second, and that gain is counted. One that runs out of steps may have up to 50 meV left. The size correction (after Kumagai and Oba) uses a static permittivity of 16 to 20 by axis.", "Where Sc has a partly filled d or f shell, its levels are less sure, since its structures and spins come from semilocal functionals, and a hybrid too can misplace such a shell.", "Each charge's spin was chosen at a k-point that splits degenerate levels, and in PBEsol unless another came close there, so a higher one may be the true one. Only its likeliest places were calculated, so a lower one may have been missed. Only the nearest neighbours are listed, so longer bonds may be left out.", "The remaining notes are on the crystal's structure and ground state.", "Without spin–orbit coupling, a narrow gap in r²SCAN+rVV10 of a compound of Sb, Te, Hg or Tl can be too wide as well as too narrow.", "With spin–orbit coupling a gap in r²SCAN+rVV10 is usually too narrow, so it needn't be nearer the real one than the gap without."], "caution": "The crystal's structure or ground state is in some doubt; see the notes after the results.", "values": {"host_band_gap_eV": 1.04, "stable_charges": [3, 2, 1, 0], "further_charges_may_be_stable": true, "transition_levels": [{"charges": "+3/+2", "above_valence_band_eV": 0.36, "below_conduction_band_eV": 0.68}, {"charges": "+2/+1", "above_valence_band_eV": 1.0, "below_conduction_band_eV": 0.04}, {"charges": "+1/0", "above_valence_band_eV": null, "below_conduction_band_eV": null}]}, "structure": {"cell": {"a": 13.349, "b": 4.284, "c": 15.595}, "sites": [["Ba", "4c", 0.2374, 0.25, 0.1718], ["Sc", "4c", 0.0561, 0.25, 0.3904], ["Sc", "4c", 0.0804, 0.25, 0.9035], ["Te", "4c", 0.0882, 0.25, 0.5738], ["Te", "4c", 0.297, 0.25, 0.8502], ["Te", "4c", 0.3781, 0.25, 0.5264], ["Te", "4c", 0.4716, 0.25, 0.2845]], "relaxed_in": "r²SCAN+rVV10", "starting_structure": "a calculated one from the Materials Project"}, "ground_state": {"method": "r²SCAN+rVV10", "program": "our DFT code", "energy_above_hull_meV_per_atom": 0, "magnetic_order": "none"}, "notes_on_the_results": {"notes": ["VASP then ran HSE06 on four of the defect's structures and on the perfect cell, with the atoms held. Those are the states that were stable in r²SCAN or might become so, with any other spin that lay lowest in PBEsol but that neither of the two could hold, and the hybrid hasn't tested any other charge. The valence-band top is the perfect cell's highest level, moved by r²SCAN's step from its k-point to the true top, and the gap of 1.0 eV is HSE06's by our DFT code. These values leave out spin–orbit coupling, which narrows the ground state's gap by 0.22 eV.", "As the Fermi level rises through the gap, the defect's charge goes from +3 to +2, then +1, then 0. (+3/+2) lies 0.36 eV above the valence-band top and 0.68 eV below the conduction-band bottom. (+2/+1) lies 1.00 eV above the valence-band top and 0.04 eV below the conduction-band bottom. (+1/0) isn't settled: at a charge of 0, a further electron may well be held like the one before it, but this method can't show by how much. It isn't known whether the defect can turn negative.", "Counting from the valence-band top, the study from r²SCAN+rVV10's energies, in the same gap, has (+3/+2) at 0.32 eV; (+2/+1) at 0.85 eV; (+1/0) not settled.", "At a charge of +3, it has 4 Te at 2.62 to 2.78 Å and 1 Sc at 3.09 Å. At a charge of +2, with one unpaired electron and 88% of the atoms' spin on two Sc, it has 4 Te at 2.66 to 2.83 Å and 1 Sc at 2.94 Å. At a charge of +1, with two unpaired electrons and 82% of the atoms' spin on four Sc, it has 4 Te at 2.68 to 2.78 Å and 2 Sc at 3.08 Å.", "The remaining notes are on the crystal's structure and ground state.", "The ground state's band edges weren't searched for again with spin–orbit coupling, so its gap with that may be too wide."], "on_the_method": {"known_error": "This sort of defect wasn't checked systematically, but donors' levels deeper than 0.1 eV were 0.3 eV from measured ones on average, and anion vacancies' 0.5 eV."}}, "run_times": {"this_property": ["Our DFT code, r²SCAN single point, 2 runs (28 atoms): 23 s (12 k-points) and 91 s (60 k-points) on 4 vCPUs (Intel Xeon).", "Our DFT code, r²SCAN single point with band energies (28 atoms, 24 k-points, bands at 63 k-points): 4 s on one H100 GPU.", "Our DFT code, r²SCAN single point with band energies (28 atoms, 24 k-points, bands at 4 k-points): 67 s on 4 vCPUs (Intel Xeon Platinum 8375C).", "Our DFT code, HSE06 single point with band energies (28 atoms, 10 k-points, bands at 1 k-point): 4.8 min on 32 vCPUs (AMD EPYC).", "Our DFT code, r²SCAN single point with band energies (28 atoms, 24 k-points, bands at 4 k-points): 16 s on 16 vCPUs (AMD EPYC).", "Our DFT code, r²SCAN DFPT Γ-point phonons, permittivity and Born charges with their ground state (28 atoms, 60 k-points, further k-points of its own for the field's response): 9.6 min on 16 vCPUs (AMD EPYC).", "pydefect, finite-size charge corrections, 23 runs: 2 to 6 s each on 4 vCPUs, summing to 65 s.", "Its runs, timed or not, include those on the perfect crystal, and the semilocal search for the defect's structures."]}}